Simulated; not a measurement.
{"material": "amorphous Be₁O₀.₆₁N₀.₂₆ on InSb", "family": "amorphous insulators on silicon, germanium and other cubic channels", "design": {"channel": "InSb", "host": "Be", "guest": null, "share": 0.3, "nitrogen": 0.3}, "what": "one periodic stack of amorphous Be₁O₀.₆₁N₀.₂₆ and InSb(001), with two interfaces", "formula": "Be126In48N36O84Sb40", "method": "A stack is periodic, with two abrupt interfaces on InSb(001), and has no native oxide, interlayer, hydrogen or fixed charge. Both of the channel's faces end in In. The insulator has just enough extra anions to take the electrons of the faces' cut bonds. The insulator was melted and quenched between the faces by the learned potential PET-MAD, with every mass set to 25 u, under restraints that keep the channel whole, its back bonds free of anions, the anions apart and the film unpolarised. Then r²SCAN relaxed it for up to about eight steps at one k-point, with the channel's inner planes held, and lined up the two sides by the potentials at their atoms. The insulator's edges are medians over 6 cells of the glass alone, which PET-MAD quenched and r²SCAN relaxed. They are from PBE0 with 1/ε∞ of exact exchange, in one snapshot of PET-MAD's zero-point and 300 K vibrations. The channel's edges are HSE06's at r²SCAN's lattice, with the valence edge raised as spin–orbit coupling raises r²SCAN's. The code is our DFT code, but for the channel's lattice and spin–orbit shift and the glass's ε∞, which are VASP's.", "check_against_measurements": {"summary": "This method failed its check, against internal photoemission from one group on 12 channels and photoemission from seven groups on silicon. Between channels, a change in the insulator's conduction edge over the channel's valence edge was 0.68 eV off (root mean square), where 0.5 was allowed and predicting no change gives 0.70. A change of insulator was 0.69 eV off for electrons, against 0.64, and 0.87 for holes, against 0.92. Without silica, both were about twice as far off as predicting no change. Against internal photoemission, the conduction edges of insulators other than silica lay 0.5 eV too low on silicon, on average, and 0.5 eV too high on germanium. Barriers for holes were 0.7 eV too high on average, and Al₂O₃'s and HfO₂'s on silicon 0.9 to 2.3 eV too high. Nine of the alloy channels weren't compared, SiGe among them. The channel's gap, which the barrier for electrons subtracts, is unchecked, as are the density, the permittivity and the bonds.", "properties": {}}, "caveats": ["The potential feels no long-range field, and it sets where the ions near the interface end up, and so the interface's dipole. Melting eight pairs again in r²SCAN moved their mean barriers by up to 0.7 eV, and the standard errors leave that out.", "A stack has a gap if r²SCAN gives it over 0.3 eV at its one k-point. The others are averaged in, and the mean is unsound if they are the majority.", "By our own rule, a cell is partly crystallised if its cations' strongest Bragg peak is over half a perfect crystal's. Glassy ones have 0.15 to 0.4 of it, and some lie between.", "The hybrid's gaps of these glasses can miss those of real films by about 2 eV either way. Silica's is 9.9 eV against a measured 8.9 (Afanas'ev and Stesmans, 2000)."], "caution": "Some of these results are doubtful; see the notes after them.", "this_stack": {"electron_barrier_ev": 4.24, "hole_barrier_ev": 2.327, "r2scan_gap_at_one_k_point_ev": 0.926}, "mean_of_all_stacks": {"electron_barrier_ev": 4.282, "hole_barrier_ev": 2.287, "percent_with_a_gap": 90.0}, "partly_crystallised": false, "strongest_bragg_peak_of_the_cations": 0.095, "mean_atom_of_the_channel_faces": {"bonds_to_insulator_anions": 2.0, "bonds_to_insulator_cations": 0.375, "bonds_along_the_face": 0.0, "share_with_under_four_bonds": 0.125}, "largest_force_left_ev_angstrom": 0.086, "quench_ps": 14.4, "structure_from_learned_potential": {"lattice_angstrom": [[13.113, 0.0, 0.0], [0.0, 13.113, 0.0], [0.0, 0.0, 31.516]], "sites_fractional": [["In", 0.0272, 0.032, 0.5098], ["In", 0.2075, 0.249, 0.5175], ["In", 0.977, 0.4674, 0.5265], ["In", 0.2281, 0.7351, 0.514], ["In", 0.4879, 0.9885, 0.5039], ["In", 0.7642, 0.2921, 0.5229], ["In", 0.5254, 0.483, 0.5286], ["In", 0.7061, 0.6914, 0.5014], ["Sb", 0.1142, 0.3871, 0.4642], ["Sb", 0.3605, 0.1339, 0.4689], ["Sb", 0.1241, 0.8768, 0.4609], ["Sb", 0.3808, 0.6142, 0.4756], ["Sb", 0.6234, 0.3741, 0.4646], ["Sb", 0.8701, 0.1387, 0.4677], ["Sb", 0.6286, 0.867, 0.4612], ["Sb", 0.8857, 0.6159, 0.4681], ["In", 0.9987, 0.2492, 0.4144], ["In", 0.2534, 0.0029, 0.4137], ["In", 0.9973, 0.7481, 0.4139], ["In", 0.2544, 0.506, 0.4163], ["In", 0.4949, 0.2436, 0.4156], ["In", 0.757, 0.0071, 0.4148], ["In", 0.4899, 0.7417, 0.4153], ["In", 0.7534, 0.5017, 0.415], ["Sb", 0.125, 0.125, 0.3641], ["Sb", 0.375, 0.375, 0.3641], ["Sb", 0.125, 0.625, 0.3641], ["Sb", 0.375, 0.875, 0.3641], ["Sb", 0.625, 0.125, 0.3641], ["Sb", 0.875, 0.375, 0.3641], ["Sb", 0.625, 0.625, 0.3641], ["Sb", 0.875, 0.875, 0.3641], ["In", 0.0, 0.0, 0.3121], ["In", 0.25, 0.25, 0.3121], ["In", 0.0, 0.5, 0.3121], ["In", 0.25, 0.75, 0.3121], ["In", 0.5, 0.0, 0.3121], ["In", 0.75, 0.25, 0.3121], ["In", 0.5, 0.5, 0.3121], ["In", 0.75, 0.75, 0.3121], ["Sb", 0.125, 0.375, 0.26], ["Sb", 0.375, 0.125, 0.26], ["Sb", 0.125, 0.875, 0.26], ["Sb", 0.375, 0.625, 0.26], ["Sb", 0.625, 0.375, 0.26], ["Sb", 0.875, 0.125, 0.26], ["Sb", 0.625, 0.875, 0.26], ["Sb", 0.875, 0.625, 0.26], ["In", 0.0, 0.25, 0.208], ["In", 0.25, 0.0, 0.208], ["In", 0.0, 0.75, 0.208], ["In", 0.25, 0.5, 0.208], ["In", 0.5, 0.25, 0.208], ["In", 0.75, 0.0, 0.208], ["In", 0.5, 0.75, 0.208], ["In", 0.75, 0.5, 0.208], ["Sb", 0.125, 0.125, 0.156], ["Sb", 0.375, 0.375, 0.156], ["Sb", 0.125, 0.625, 0.156], ["Sb", 0.375, 0.875, 0.156], ["Sb", 0.625, 0.125, 0.156], ["Sb", 0.875, 0.375, 0.156], ["Sb", 0.625, 0.625, 0.156], ["Sb", 0.875, 0.875, 0.156], ["In", 0.9988, 0.0046, 0.1025], ["In", 0.2614, 0.2426, 0.1041], ["In", 0.0072, 0.4931, 0.103], ["In", 0.2623, 0.7446, 0.1026], ["In", 0.4914, 0.0081, 0.1043], ["In", 0.7519, 0.2487, 0.1033], ["In", 0.5044, 0.4964, 0.0993], ["In", 0.7532, 0.7461, 0.1061], ["Sb", 0.1607, 0.392, 0.0542], ["Sb", 0.3539, 0.1026, 0.0498], ["Sb", 0.1124, 0.8546, 0.0545], ["Sb", 0.3987, 0.6426, 0.0426], ["Sb", 0.6294, 0.3602, 0.0445], ["Sb", 0.897, 0.1484, 0.0479], ["Sb", 0.6369, 0.8826, 0.0554], ["Sb", 0.8557, 0.6015, 0.056], ["In", 0.0302, 0.2939, 0.9977], ["In", 0.1842, 0.9168, 0.9764], ["In", 0.9919, 0.7087, 0.0079], ["In", 0.2332, 0.5556, 0.9951], ["In", 0.5108, 0.1995, 0.0045], ["In", 0.7546, 0.0223, 0.0078], ["In", 0.5573, 0.7575, 0.9916], ["In", 0.8001, 0.4433, 0.9969], ["O", 0.2515, 0.0442, 0.6769], ["O", 0.9625, 0.8175, 0.8114], ["Be", 0.4553, 0.1506, 0.6253], ["N", 0.4206, 0.7868, 0.8979], ["Be", 0.3869, 0.4907, 0.666], ["Be", 0.462, 0.3445, 0.905], ["O", 0.2892, 0.6914, 0.7892], ["Be", 0.0521, 0.6937, 0.5751], ["Be", 0.9632, 0.9441, 0.805], ["N", 0.7818, 0.037, 0.8856], ["Be", 0.052, 0.091, 0.9305], ["O", 0.8812, 0.4232, 0.6421], ["Be", 0.6032, 0.1628, 0.5707], ["Be", 0.9766, 0.2422, 0.8904], ["O", 0.6311, 0.0708, 0.8357], ["Be", 0.863, 0.0021, 0.666], ["O", 0.8727, 0.9652, 0.9486], ["O", 0.5629, 0.7702, 0.5649], ["Be", 0.4597, 0.3126, 0.6], ["Be", 0.1569, 0.8878, 0.7646], ["O", 0.4537, 0.0965, 0.9543], ["N", 0.0781, 0.6653, 0.8602], ["O", 0.4897, 0.9645, 0.7857], ["Be", 0.3015, 0.2472, 0.6038], ["O", 0.9727, 0.5171, 0.9067], ["O", 0.9719, 0.3264, 0.5698], ["Be", 0.7375, 0.1348, 0.8561], ["N", 0.5318, 0.1326, 0.6712], ["O", 0.3275, 0.4897, 0.9489], ["Be", 0.1161, 0.569, 0.8326], ["Be", 0.4058, 0.1832, 0.9217], ["Be", 0.9877, 0.4846, 0.6665], ["Be", 0.2881, 0.5008, 0.8549], ["O", 0.8773, 0.9969, 0.7772], ["O", 0.3269, 0.928, 0.9496], ["O", 0.5893, 0.8944, 0.7099], ["O", 0.3795, 0.6091, 0.6616], ["Be", 0.2061, 0.4473, 0.6416], ["Be", 0.5036, 0.7029, 0.7481], ["N", 0.6504, 0.5849, 0.5443], ["Be", 0.8462, 0.7939, 0.8366], ["Be", 0.6245, 0.8328, 0.5987], ["Be", 0.3414, 0.9825, 0.6516], ["O", 0.5376, 0.4664, 0.8207], ["Be", 0.2653, 0.7905, 0.6048], ["O", 0.7979, 0.6608, 0.9327], ["O", 0.6723, 0.5877, 0.7711], ["N", 0.4805, 0.5949, 0.8903], ["N", 0.5618, 0.9811, 0.9007], ["Be", 0.9655, 0.8524, 0.596], ["O", 0.6791, 0.4645, 0.6167], ["O", 0.8353, 0.1629, 0.827], ["O", 0.306, 0.3137, 0.5623], ["O", 0.2385, 0.5855, 0.7216], ["Be", 0.0948, 0.718, 0.9405], ["Be", 0.5159, 0.7033, 0.9081], ["N", 0.9842, 0.7817, 0.9462], ["Be", 0.2024, 0.2088, 0.9315], ["Be", 0.4953, 0.1128, 0.7229], ["Be", 0.3752, 0.0022, 0.7721], ["Be", 0.8919, 0.3856, 0.5965], ["Be", 0.1269, 0.5129, 0.5961], ["Be", 0.4206, 0.2333, 0.8375], ["Be", 0.2624, 0.1257, 0.8687], ["Be", 0.5362, 0.0829, 0.8714], ["Be", 0.4963, 0.9805, 0.5926], ["O", 0.0254, 0.932, 0.5668], ["O", 0.417, 0.9119, 0.557], ["Be", 0.2886, 0.124, 0.7133], ["N", 0.0959, 0.6123, 0.9694], ["Be", 0.7804, 0.5092, 0.8403], ["O", 0.9541, 0.6087, 0.6647], ["O", 0.1811, 0.396, 0.751], ["Be", 0.5498, 0.486, 0.6211], ["Be", 0.9716, 0.5891, 0.8673], ["Be", 0.9785, 0.9039, 0.9422], ["O", 0.0642, 0.5739, 0.564], ["Be", 0.3865, 0.6743, 0.88], ["Be", 0.5738, 0.3619, 0.791], ["N", 0.724, 0.1714, 0.5623], ["Be", 0.335, 0.423, 0.5792], ["N", 0.9394, 0.7339, 0.5907], ["Be", 0.3159, 0.3777, 0.9359], ["N", 0.1804, 0.0632, 0.837], ["Be", 0.6392, 0.0852, 0.6735], ["Be", 0.6844, 0.584, 0.6407], ["O", 0.7135, 0.249, 0.8761], ["N", 0.1629, 0.7708, 0.5726], ["O", 0.5777, 0.0392, 0.5594], ["Be", 0.0574, 0.4586, 0.7591], ["Be", 0.2313, 0.4709, 0.7184], ["Be", 0.6662, 0.9971, 0.8752], ["N", 0.4922, 0.1973, 0.8779], ["Be", 0.173, 0.2712, 0.7435], ["Be", 0.8807, 0.7444, 0.9221], ["Be", 0.8594, 0.0663, 0.9231], ["Be", 0.5105, 0.4012, 0.7131], ["N", 0.4358, 0.3073, 0.7162], ["O", 0.9235, 0.0543, 0.7014], ["O", 0.2338, 0.2307, 0.7036], ["Be", 0.1423, 0.899, 0.5665], ["O", 0.6361, 0.0946, 0.9762], ["Be", 0.3291, 0.3024, 0.6852], ["Be", 0.6961, 0.0479, 0.5568], ["Be", 0.5606, 0.5339, 0.7793], ["Be", 0.5703, 0.0484, 0.7924], ["Be", 0.6755, 0.5201, 0.7309], ["O", 0.2172, 0.992, 0.5565], ["O", 0.2685, 0.9041, 0.6221], ["N", 0.9553, 0.4243, 0.9757], ["O", 0.4035, 0.2964, 0.9444], ["Be", 0.0025, 0.2113, 0.5702], ["Be", 0.0003, 0.7771, 0.7574], ["O", 0.5756, 0.3698, 0.9047], ["N", 0.8943, 0.5639, 0.8272], ["N", 0.122, 0.7702, 0.7502], ["O", 0.9139, 0.681, 0.7458], ["Be", 0.771, 0.4554, 0.6531], ["Be", 0.6617, 0.448, 0.9042], ["O", 0.7864, 0.6207, 0.6103], ["O", 0.0666, 0.9765, 0.7684], ["O", 0.7815, 0.1601, 0.7477], ["Be", 0.3492, 0.0416, 0.9429], ["Be", 0.812, 0.0901, 0.7122], ["O", 0.4002, 0.0432, 0.6114], ["Be", 0.9129, 0.4425, 0.8147], ["O", 0.0031, 0.3882, 0.7931], ["N", 0.199, 0.7784, 0.922], ["Be", 0.3216, 0.8257, 0.9225], ["O", 0.2178, 0.1725, 0.6086], ["Be", 0.5906, 0.6584, 0.5778], ["O", 0.273, 0.7667, 0.6887], ["N", 0.4606, 0.4351, 0.587], ["Be", 0.6338, 0.7734, 0.7182], ["Be", 0.3189, 0.9705, 0.5816], ["O", 0.0011, 0.491, 0.7184], ["Be", 0.8934, 0.0807, 0.8587], ["Be", 0.2944, 0.3169, 0.8723], ["Be", 0.3246, 0.8008, 0.7786], ["Be", 0.5591, 0.0465, 0.9446], ["Be", 0.9537, 0.9802, 0.7388], ["O", 0.3258, 0.4902, 0.8042], ["O", 0.2869, 0.4261, 0.677], ["O", 0.7488, 0.8044, 0.7071], ["Be", 0.7629, 0.5609, 0.9122], ["O", 0.8102, 0.3941, 0.8291], ["Be", 0.1707, 0.9511, 0.6502], ["Be", 0.6833, 0.6998, 0.7864], ["Be", 0.0598, 0.7772, 0.8378], ["Be", 0.1607, 0.7942, 0.7027], ["N", 0.2759, 0.9161, 0.7816], ["Be", 0.4327, 0.6575, 0.6219], ["O", 0.0982, 0.1857, 0.9529], ["O", 0.0605, 0.2804, 0.8601], ["O", 0.6642, 0.2832, 0.7946], ["O", 0.7879, 0.9957, 0.5741], ["N", 0.3752, 0.4114, 0.8758], ["Be", 0.5198, 0.6052, 0.6734], ["Be", 0.1049, 0.0801, 0.7909], ["Be", 0.8145, 0.7315, 0.5938], ["O", 0.5989, 0.7727, 0.7697], ["Be", 0.1899, 0.6825, 0.8848], ["N", 0.2873, 0.128, 0.918], ["Be", 0.2195, 0.9494, 0.8245], ["O", 0.4669, 0.6031, 0.7682], ["N", 0.7414, 0.0233, 0.6774], ["N", 0.0933, 0.1553, 0.5426], ["Be", 0.7049, 0.9149, 0.699], ["O", 0.5035, 0.4743, 0.673], ["Be", 0.5216, 0.8623, 0.9066], ["Be", 0.365, 0.8304, 0.7049], ["N", 0.5558, 0.6183, 0.6232], ["O", 0.7859, 0.7347, 0.8033], ["N", 0.1172, 0.2036, 0.78], ["N", 0.2979, 0.2264, 0.8401], ["Be", 0.8251, 0.1097, 0.5807], ["Be", 0.088, 0.9981, 0.8627], ["O", 0.5876, 0.1196, 0.7546], ["N", 0.388, 0.2621, 0.6387], ["Be", 0.2077, 0.4621, 0.7941], ["Be", 0.4235, 0.4189, 0.824], ["Be", 0.162, 0.0914, 0.5791], ["O", 0.128, 0.5572, 0.7847], ["O", 0.9357, 0.1254, 0.5927], ["Be", 0.4161, 0.242, 0.7582], ["O", 0.133, 0.8766, 0.8503], ["N", 0.6869, 0.5429, 0.8719], ["Be", 0.8151, 0.9248, 0.9041], ["O", 0.8226, 0.4375, 0.5579], ["Be", 0.1868, 0.6593, 0.7627], ["O", 0.74, 0.8187, 0.6011], ["Be", 0.9931, 0.0204, 0.6085], ["Be", 0.5967, 0.2652, 0.8845], ["Be", 0.5667, 0.5401, 0.861], ["Be", 0.0172, 0.5227, 0.9533], ["O", 0.4576, 0.3046, 0.7998], ["Be", 0.8051, 0.916, 0.6083], ["Be", 0.296, 0.6535, 0.6916], ["Be", 0.3955, 0.5175, 0.9085], ["O", 0.1044, 0.8674, 0.6716], ["Be", 0.8381, 0.1058, 0.784], ["N", 0.0814, 0.9699, 0.924], ["O", 0.2133, 0.3263, 0.9122], ["O", 0.4092, 0.9183, 0.6806], ["N", 0.607, 0.7726, 0.929], ["O", 0.5904, 0.4348, 0.7457], ["O", 0.2437, 0.4844, 0.597], ["O", 0.1044, 0.0399, 0.6271], ["N", 0.9174, 0.9255, 0.6338], ["Be", 0.3602, 0.5984, 0.7861], ["Be", 0.8671, 0.6492, 0.7927], ["O", 0.3738, 0.737, 0.5958], ["O", 0.9795, 0.0096, 0.8448], ["Be", 0.6752, 0.1947, 0.7635], ["Be", 0.4712, 0.2406, 0.6767], ["Be", 0.9059, 0.4236, 0.9258], ["N", 0.7678, 0.4382, 0.9304], ["Be", 0.852, 0.7787, 0.7249], ["Be", 0.9075, 0.6416, 0.6248], ["O", 0.8989, 0.3145, 0.9053], ["O", 0.5585, 0.687, 0.703], ["O", 0.2836, 0.614, 0.8744], ["O", 0.9427, 0.8569, 0.7211], ["Be", 0.1308, 0.3656, 0.8764], ["Be", 0.5243, 0.8698, 0.7592], ["Be", 0.0514, 0.2872, 0.8088], ["Be", 0.4516, 0.8045, 0.5723], ["O", 0.4221, 0.7985, 0.7465], ["O", 0.5138, 0.2165, 0.5853], ["O", 0.0925, 0.4668, 0.6395], ["O", 0.7233, 0.5312, 0.686], ["Be", 0.9884, 0.879, 0.675], ["Be", 0.7547, 0.293, 0.8259], ["O", 0.9507, 0.1288, 0.9054], ["Be", 0.1843, 0.1176, 0.6485], ["Be", 0.521, 0.912, 0.6707], ["Be", 0.1372, 0.8693, 0.9], ["O", 0.5579, 0.9085, 0.6237], ["Be", 0.7865, 0.3272, 0.9028], ["N", 0.3807, 0.1163, 0.7472], ["Be", 0.9558, 0.598, 0.7131], ["O", 0.1707, 0.4567, 0.8479], ["Be", 0.7367, 0.5199, 0.5762], ["Be", 0.2053, 0.1808, 0.8148], ["Be", 0.7232, 0.7453, 0.913], ["N", 0.8146, 0.8137, 0.8862]]}, "structure_after_r2scan": {"lattice_angstrom": [[13.113, 0.0, 0.0], [0.0, 13.113, 0.0], [0.0, 0.0, 31.516]], "sites_fractional": [["In", 0.0228, 0.0309, 0.5123], ["In", 0.2044, 0.2443, 0.5204], ["In", 0.9686, 0.4679, 0.5292], ["In", 0.2238, 0.7341, 0.5189], ["In", 0.4798, 0.9852, 0.5077], ["In", 0.7595, 0.2897, 0.5259], ["In", 0.516, 0.4858, 0.5313], ["In", 0.7004, 0.6909, 0.5056], ["Sb", 0.1113, 0.386, 0.4678], ["Sb", 0.3583, 0.1335, 0.4703], ["Sb", 0.1231, 0.8768, 0.4637], ["Sb", 0.3753, 0.6152, 0.4772], ["Sb", 0.6191, 0.375, 0.4677], ["Sb", 0.8675, 0.1394, 0.4694], ["Sb", 0.6242, 0.8668, 0.4647], ["Sb", 0.8794, 0.616, 0.4699], ["In", 0.999, 0.2497, 0.4156], ["In", 0.2521, 0.0013, 0.4146], ["In", 0.9966, 0.7474, 0.4154], ["In", 0.2505, 0.5027, 0.4176], ["In", 0.4954, 0.2439, 0.4167], ["In", 0.7535, 0.0044, 0.4163], ["In", 0.4891, 0.7414, 0.4163], ["In", 0.75, 0.4987, 0.4161], ["Sb", 0.125, 0.125, 0.3641], ["Sb", 0.375, 0.375, 0.3641], ["Sb", 0.125, 0.625, 0.3641], ["Sb", 0.375, 0.875, 0.3641], ["Sb", 0.625, 0.125, 0.3641], ["Sb", 0.875, 0.375, 0.3641], ["Sb", 0.625, 0.625, 0.3641], ["Sb", 0.875, 0.875, 0.3641], ["In", 0.0, 0.0, 0.3121], ["In", 0.25, 0.25, 0.3121], ["In", 0.0, 0.5, 0.3121], ["In", 0.25, 0.75, 0.3121], ["In", 0.5, 0.0, 0.3121], ["In", 0.75, 0.25, 0.3121], ["In", 0.5, 0.5, 0.3121], ["In", 0.75, 0.75, 0.3121], ["Sb", 0.125, 0.375, 0.26], ["Sb", 0.375, 0.125, 0.26], ["Sb", 0.125, 0.875, 0.26], ["Sb", 0.375, 0.625, 0.26], ["Sb", 0.625, 0.375, 0.26], ["Sb", 0.875, 0.125, 0.26], ["Sb", 0.625, 0.875, 0.26], ["Sb", 0.875, 0.625, 0.26], ["In", 0.0, 0.25, 0.208], ["In", 0.25, 0.0, 0.208], ["In", 0.0, 0.75, 0.208], ["In", 0.25, 0.5, 0.208], ["In", 0.5, 0.25, 0.208], ["In", 0.75, 0.0, 0.208], ["In", 0.5, 0.75, 0.208], ["In", 0.75, 0.5, 0.208], ["Sb", 0.125, 0.125, 0.156], ["Sb", 0.375, 0.375, 0.156], ["Sb", 0.125, 0.625, 0.156], ["Sb", 0.375, 0.875, 0.156], ["Sb", 0.625, 0.125, 0.156], ["Sb", 0.875, 0.375, 0.156], ["Sb", 0.625, 0.625, 0.156], ["Sb", 0.875, 0.875, 0.156], ["In", 0.9979, 0.0044, 0.1031], ["In", 0.2601, 0.2437, 0.1045], ["In", 0.0057, 0.4936, 0.103], ["In", 0.2614, 0.7458, 0.1029], ["In", 0.4913, 0.0076, 0.1035], ["In", 0.7486, 0.2506, 0.1029], ["In", 0.5024, 0.4977, 0.0992], ["In", 0.7515, 0.7481, 0.106], ["Sb", 0.1549, 0.3877, 0.0544], ["Sb", 0.3447, 0.0979, 0.0512], ["Sb", 0.1072, 0.8521, 0.0569], ["Sb", 0.3926, 0.641, 0.0436], ["Sb", 0.6202, 0.3577, 0.0452], ["Sb", 0.8924, 0.1449, 0.0487], ["Sb", 0.6337, 0.8815, 0.055], ["Sb", 0.8486, 0.5978, 0.0579], ["In", 0.0192, 0.288, 0.9992], ["In", 0.1752, 0.9126, 0.9783], ["In", 0.9872, 0.704, 0.0112], ["In", 0.2289, 0.5498, 0.997], ["In", 0.4953, 0.203, 0.004], ["In", 0.748, 0.0222, 0.0073], ["In", 0.5467, 0.756, 0.9924], ["In", 0.7905, 0.4395, 0.999], ["O", 0.242, 0.0432, 0.6803], ["O", 0.9541, 0.811, 0.814], ["Be", 0.4486, 0.1497, 0.6284], ["N", 0.4135, 0.78, 0.9021], ["Be", 0.377, 0.4884, 0.6692], ["Be", 0.4577, 0.3287, 0.9074], ["O", 0.2797, 0.6873, 0.7923], ["Be", 0.044, 0.6925, 0.5792], ["Be", 0.9536, 0.9374, 0.8079], ["N", 0.7714, 0.0328, 0.8892], ["Be", 0.0434, 0.0856, 0.9326], ["O", 0.8725, 0.421, 0.6452], ["Be", 0.5949, 0.1622, 0.5725], ["Be", 0.9694, 0.2365, 0.8941], ["O", 0.6223, 0.0684, 0.8389], ["Be", 0.8547, 0.9993, 0.6693], ["O", 0.8642, 0.9619, 0.9518], ["O", 0.5545, 0.7699, 0.5691], ["Be", 0.4508, 0.3108, 0.6019], ["Be", 0.1469, 0.8833, 0.7674], ["O", 0.4441, 0.0895, 0.9575], ["N", 0.0703, 0.6607, 0.8643], ["O", 0.4811, 0.9615, 0.789], ["Be", 0.2937, 0.2453, 0.6073], ["O", 0.9711, 0.5089, 0.9102], ["O", 0.9631, 0.325, 0.5723], ["Be", 0.73, 0.13, 0.859], ["N", 0.5236, 0.1311, 0.6745], ["O", 0.3262, 0.4809, 0.9534], ["Be", 0.1108, 0.5651, 0.8368], ["Be", 0.3961, 0.1752, 0.9249], ["Be", 0.9791, 0.4816, 0.6698], ["Be", 0.2809, 0.4954, 0.8593], ["O", 0.8664, 0.9898, 0.7805], ["O", 0.3214, 0.9202, 0.9545], ["O", 0.5797, 0.8913, 0.7133], ["O", 0.3693, 0.6066, 0.6648], ["Be", 0.1978, 0.4433, 0.6443], ["Be", 0.4943, 0.6994, 0.7523], ["N", 0.643, 0.5851, 0.5483], ["Be", 0.8393, 0.7892, 0.8399], ["Be", 0.6157, 0.8325, 0.6028], ["Be", 0.3325, 0.9816, 0.6553], ["O", 0.5308, 0.4615, 0.8249], ["Be", 0.2572, 0.7896, 0.6094], ["O", 0.7907, 0.659, 0.9375], ["O", 0.6654, 0.5838, 0.7753], ["N", 0.4735, 0.5884, 0.895], ["N", 0.5516, 0.9783, 0.9033], ["Be", 0.9563, 0.8516, 0.5984], ["O", 0.6702, 0.4631, 0.6199], ["O", 0.829, 0.1559, 0.8302], ["O", 0.3002, 0.3111, 0.5658], ["O", 0.2262, 0.5827, 0.7241], ["Be", 0.0879, 0.7134, 0.9433], ["Be", 0.5101, 0.6982, 0.9103], ["N", 0.9774, 0.7772, 0.9502], ["Be", 0.1947, 0.2032, 0.9344], ["Be", 0.4869, 0.111, 0.7263], ["Be", 0.366, 0.9991, 0.7746], ["Be", 0.8837, 0.3847, 0.5992], ["Be", 0.1183, 0.5103, 0.5995], ["Be", 0.4124, 0.2297, 0.8407], ["Be", 0.2526, 0.1188, 0.8717], ["Be", 0.5279, 0.0818, 0.8744], ["Be", 0.4877, 0.9801, 0.5961], ["O", 0.0172, 0.9311, 0.5695], ["O", 0.4082, 0.9103, 0.5606], ["Be", 0.2799, 0.1226, 0.7166], ["N", 0.091, 0.6081, 0.973], ["Be", 0.7722, 0.5086, 0.8464], ["O", 0.9461, 0.6058, 0.6683], ["O", 0.1715, 0.3927, 0.7545], ["Be", 0.5413, 0.4847, 0.6241], ["Be", 0.9657, 0.5827, 0.871], ["Be", 0.9703, 0.8995, 0.9452], ["O", 0.0547, 0.5722, 0.5682], ["Be", 0.3776, 0.666, 0.8858], ["Be", 0.5651, 0.359, 0.7938], ["N", 0.7161, 0.1695, 0.5652], ["Be", 0.3268, 0.4217, 0.5815], ["N", 0.9307, 0.7325, 0.5946], ["Be", 0.3123, 0.3709, 0.9379], ["N", 0.1692, 0.058, 0.8404], ["Be", 0.6308, 0.0824, 0.676], ["Be", 0.6762, 0.5822, 0.6439], ["O", 0.7071, 0.2442, 0.8778], ["N", 0.1546, 0.77, 0.5771], ["O", 0.5696, 0.0376, 0.5625], ["Be", 0.047, 0.4542, 0.7631], ["Be", 0.2187, 0.4678, 0.7209], ["Be", 0.6566, 0.9935, 0.8779], ["N", 0.4848, 0.197, 0.8823], ["Be", 0.1636, 0.2681, 0.7464], ["Be", 0.874, 0.7411, 0.9259], ["Be", 0.8506, 0.0628, 0.9258], ["Be", 0.5011, 0.3996, 0.7162], ["N", 0.4269, 0.3055, 0.7198], ["O", 0.9147, 0.0506, 0.7051], ["O", 0.2257, 0.2292, 0.7068], ["Be", 0.1335, 0.8979, 0.5694], ["O", 0.6263, 0.0947, 0.9785], ["Be", 0.3206, 0.3006, 0.6885], ["Be", 0.6877, 0.0461, 0.5595], ["Be", 0.5531, 0.5305, 0.7836], ["Be", 0.5616, 0.0456, 0.7953], ["Be", 0.6662, 0.5183, 0.7342], ["O", 0.2092, 0.9907, 0.5604], ["O", 0.2602, 0.9035, 0.6259], ["N", 0.9486, 0.424, 0.9812], ["O", 0.3981, 0.2868, 0.9492], ["Be", 0.995, 0.2104, 0.5722], ["Be", 0.9906, 0.7725, 0.7598], ["O", 0.57, 0.3642, 0.9105], ["N", 0.8844, 0.5584, 0.8314], ["N", 0.1121, 0.7654, 0.7533], ["O", 0.903, 0.6761, 0.7491], ["Be", 0.762, 0.4535, 0.6562], ["Be", 0.6551, 0.4442, 0.9087], ["O", 0.7775, 0.6202, 0.6148], ["O", 0.0561, 0.9719, 0.7716], ["O", 0.7734, 0.1559, 0.7511], ["Be", 0.3408, 0.0333, 0.9458], ["Be", 0.8032, 0.0867, 0.7153], ["O", 0.3919, 0.0424, 0.6149], ["Be", 0.9059, 0.4369, 0.8215], ["O", 0.9918, 0.3832, 0.7974], ["N", 0.192, 0.7743, 0.9258], ["Be", 0.3142, 0.8198, 0.926], ["O", 0.2086, 0.1725, 0.6122], ["Be", 0.5823, 0.6581, 0.5817], ["O", 0.2631, 0.7643, 0.6917], ["N", 0.4526, 0.4347, 0.5899], ["Be", 0.6239, 0.7702, 0.7218], ["Be", 0.3102, 0.9689, 0.5852], ["O", 0.9912, 0.4871, 0.7222], ["Be", 0.8857, 0.0739, 0.8616], ["Be", 0.2848, 0.3118, 0.8749], ["Be", 0.3155, 0.7964, 0.7816], ["Be", 0.5498, 0.0426, 0.9476], ["Be", 0.9436, 0.9752, 0.742], ["O", 0.3187, 0.4863, 0.8086], ["O", 0.2774, 0.4236, 0.6802], ["O", 0.7388, 0.8004, 0.7108], ["Be", 0.7548, 0.5601, 0.9164], ["O", 0.806, 0.3847, 0.8429], ["Be", 0.1617, 0.95, 0.6535], ["Be", 0.6744, 0.6965, 0.7902], ["Be", 0.052, 0.7712, 0.84], ["Be", 0.1504, 0.791, 0.7057], ["N", 0.2664, 0.9116, 0.7842], ["Be", 0.4243, 0.6562, 0.6258], ["O", 0.0898, 0.1802, 0.9553], ["O", 0.052, 0.2761, 0.8634], ["O", 0.6599, 0.2846, 0.7966], ["O", 0.7796, 0.9933, 0.5762], ["N", 0.3687, 0.4028, 0.8802], ["Be", 0.5118, 0.6026, 0.6771], ["Be", 0.0964, 0.0756, 0.7934], ["Be", 0.8058, 0.7307, 0.5986], ["O", 0.59, 0.77, 0.7738], ["Be", 0.1826, 0.6785, 0.8882], ["N", 0.2785, 0.1201, 0.9213], ["Be", 0.2095, 0.9449, 0.8269], ["O", 0.4599, 0.6016, 0.7745], ["N", 0.7329, 0.0197, 0.6808], ["N", 0.0876, 0.154, 0.5458], ["Be", 0.6953, 0.911, 0.702], ["O", 0.4934, 0.4727, 0.6763], ["Be", 0.5138, 0.8585, 0.9088], ["Be", 0.355, 0.8281, 0.7084], ["N", 0.5477, 0.6178, 0.6272], ["O", 0.7769, 0.7301, 0.8074], ["N", 0.1086, 0.1992, 0.7831], ["N", 0.2897, 0.2194, 0.8437], ["Be", 0.818, 0.1069, 0.5819], ["Be", 0.078, 0.9905, 0.8652], ["O", 0.5786, 0.1193, 0.7584], ["N", 0.3806, 0.2611, 0.6418], ["Be", 0.2005, 0.4586, 0.7974], ["Be", 0.4168, 0.4139, 0.8279], ["Be", 0.1547, 0.0905, 0.5825], ["O", 0.1198, 0.5526, 0.789], ["O", 0.9281, 0.1235, 0.594], ["Be", 0.4077, 0.2383, 0.7614], ["O", 0.1246, 0.8702, 0.8532], ["N", 0.678, 0.5419, 0.8765], ["Be", 0.8067, 0.921, 0.9068], ["O", 0.8141, 0.437, 0.5615], ["Be", 0.1773, 0.6554, 0.7655], ["O", 0.7311, 0.818, 0.6058], ["Be", 0.9852, 0.0191, 0.6107], ["Be", 0.5936, 0.2619, 0.8888], ["Be", 0.5594, 0.536, 0.8648], ["Be", 0.013, 0.5185, 0.9569], ["O", 0.4503, 0.3004, 0.8034], ["Be", 0.7966, 0.9157, 0.6113], ["Be", 0.2846, 0.6506, 0.6943], ["Be", 0.3948, 0.5064, 0.9132], ["O", 0.0954, 0.8666, 0.6752], ["Be", 0.8297, 0.0997, 0.7871], ["N", 0.0731, 0.9645, 0.9269], ["O", 0.2061, 0.3205, 0.9159], ["O", 0.3996, 0.917, 0.6847], ["N", 0.6013, 0.7691, 0.9306], ["O", 0.5802, 0.4337, 0.7491], ["O", 0.2348, 0.4812, 0.5999], ["O", 0.0954, 0.0388, 0.6302], ["N", 0.9091, 0.9247, 0.6365], ["Be", 0.3521, 0.5955, 0.791], ["Be", 0.8569, 0.6439, 0.7961], ["O", 0.3658, 0.7366, 0.6], ["O", 0.9684, 0.9988, 0.8487], ["Be", 0.6678, 0.193, 0.7662], ["Be", 0.4628, 0.2394, 0.6801], ["Be", 0.901, 0.4195, 0.931], ["N", 0.7652, 0.4382, 0.9324], ["Be", 0.8425, 0.7737, 0.7276], ["Be", 0.8989, 0.6395, 0.6284], ["O", 0.8957, 0.3078, 0.913], ["O", 0.5496, 0.6819, 0.7077], ["O", 0.2747, 0.6079, 0.8789], ["O", 0.933, 0.8521, 0.7236], ["Be", 0.1221, 0.3608, 0.8804], ["Be", 0.5145, 0.8667, 0.7625], ["Be", 0.0425, 0.2818, 0.8122], ["Be", 0.4431, 0.8031, 0.5759], ["O", 0.4129, 0.7948, 0.7497], ["O", 0.506, 0.2148, 0.5882], ["O", 0.0842, 0.4636, 0.6431], ["O", 0.7141, 0.5288, 0.6895], ["Be", 0.9792, 0.8764, 0.6775], ["Be", 0.7447, 0.2879, 0.83], ["O", 0.9427, 0.1226, 0.9077], ["Be", 0.1753, 0.1164, 0.6517], ["Be", 0.5112, 0.9112, 0.6743], ["Be", 0.1284, 0.8632, 0.9026], ["O", 0.5485, 0.9084, 0.6275], ["Be", 0.7912, 0.3358, 0.8956], ["N", 0.3722, 0.1133, 0.7505], ["Be", 0.9463, 0.5941, 0.7164], ["O", 0.164, 0.4508, 0.8519], ["Be", 0.7276, 0.5171, 0.5794], ["Be", 0.1965, 0.1756, 0.818], ["Be", 0.7177, 0.7417, 0.9154], ["N", 0.8096, 0.8093, 0.8895]]}, "definitions": "The barrier for holes is the channel's valence edge less the insulator's, and that for electrons is the insulator's conduction edge less the channel's. By our own rule, the glass's valence edge passes over one filled level for every 20 anions, which in oxides usually puts it 0.2 to 0.7 eV under the highest, and with nitrogen can put it further. Its conduction edge passes over up to as many empty levels that are spread over fewer than ten atoms.", "notes_on_the_results": {"caveats": ["The channel has next to no gap in this calculation, and any that the real one has would lower the barrier for electrons."]}, "run_times": ["r²SCAN and HSE06 on the channel's crystal in our DFT code (8 atoms): 59 s on 16 vCPUs (AMD EPYC).", "melt, quench and vibrations of the glass with PET-MAD, 6 runs (161 atoms): 1,662 to 3,516 s each on 4 vCPUs (AMD EPYC, Intel Xeon).", "r²SCAN relaxation of the glass in our DFT code, 6 runs (161 atoms): 75 to 212 s each on 16 vCPUs (AMD EPYC).", "levels of the glass in our DFT code, once with HSE06 and twice with dielectric-dependent PBE0, 6 runs (161 atoms): 147 to 275 s each on 16 vCPUs (AMD EPYC).", "melt and quench of the insulator on the channel with PET-MAD, 10 runs (334 atoms): 760 to 2,169 s each on 16 vCPUs (AMD EPYC, Intel Xeon).", "r²SCAN relaxation of the stack in our DFT code, 10 runs (334 atoms): 250 to 619 s each on 16 vCPUs (AMD EPYC, Intel Xeon)."]}